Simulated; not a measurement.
{"material": "amorphous Sb₂₇Ge₂₀Se₅₃", "nominal_atomic_percent": {"Ge": 20.0, "Sb": 27.0, "Se": 53.0}, "how_its_cells_were_made": "A learned potential (a NEP) cooled 6 melts of about 100 atoms (starting temperature 1200 K) at 0.7 K/ps, under 0.3 GPa, and another, PET-MAD, annealed them. VASP, in r²SCAN+rVV10 without spin, then relaxed each glass's atoms and volume at 0 K. The melts were cooled under a load, which was chosen to bring six trial glasses near their measured densities. So fast a quench leaves more disorder than a real glass has, and the composition may really crystallise or unmix.", "cells": 6, "density": {"method": "The volume that VASP's r²SCAN+rVV10 gave after the learned potential's quench.", "known_error": "It was about 4% under the measured density in 32 chalcogenide glasses and films.", "g_per_cm3": 4.98}, "thermal_conductivity": {"method": "Calculated by the harmonic theory of Allen and Feldman, in r²SCAN+rVV10 without spin, by our plane-wave PAW DFT code. That relaxed each cell's atoms again at its volume, to 0.003 eV/Å, and found its force constants by perturbation theory, at 300 eV and Γ. They were interpolated to 4×4×4 wavevectors, with the long-ranged forces of the Born charges. A mode's diffusivity sums its couplings to the others by the heat flux, and we gave that sum's delta function a Gaussian's standard deviation of 0.35 to 0.37 meV, which is four spacings of the lower half of the modes. The modes have Bose–Einstein statistics, and the structure is frozen at every temperature. Anharmonicity, the long free paths of sound waves, any electrons' heat and a film's interfaces are left out.", "known_error": "It usually reads low, and it failed its check on changes. For about 35 chalcogenide glasses and films at room temperature, it gave a median of about 0.75 of the measured value, and 0.6 to 1.15 for eight in ten. Most bulk selenides read about 0.7, as did Ge₂Sb₂Te₅, the best-measured film, while one laboratory's films and two Te-rich glasses mostly read high. It followed the changes among bulk Ge–Ga–Se glasses, but among like tellurides it did worse than assuming none. Other temperatures are unchecked, and many such glasses soften or crystallise below 600 K.", "numerical_tests": "In tests on about ten chalcogenide cells, another k-point moved the value at 300 K by up to 4%, and the recommended 500 eV by about 1% at most. Leaving out the Born charges' forces lowered it by 2 to 6%. VASP's force constants, with our own sum, gave 7% more in one cell. Twice the atoms moved GeSe₂'s by −1 ± 3%.", "cautions": ["Some of these results are doubtful; see the notes after them."], "at_300_k_w_per_m_k": 0.155, "its_standard_error_over_the_cells": 0.005, "by_cell_at_300_k_w_per_m_k": {"1": 0.167, "2": 0.156, "3": 0.159, "4": 0.166, "5": 0.156, "6": 0.13}, "thermal_diffusivity_at_300_k_mm2_per_s": 0.116, "by_temperature_w_per_m_k": {"100 K": 0.141, "150 K": 0.149, "200 K": 0.153, "250 K": 0.154, "300 K": 0.155, "400 K": 0.156, "500 K": 0.157, "600 K": 0.157}, "notes_on_the_results": {"cautions": ["In cell 2, some interpolated modes away from Γ are imaginary, and are left out."]}}, "minimum_thermal_conductivity": {"method": "Cahill and Pohl's formula, for comparison, with the speeds of sound from Voigt's averages of VASP's r²SCAN+rVV10 elastic constants. For those a learned potential proposed how the ions follow a strain.", "known_error": "It reads high. For about 35 chalcogenides, the value at 300 K was a median 1.3 times the measured one, and 1.1 to 2.1 for eight in ten. Such cells' Young's moduli average about 14% under the measured ones, so the speeds are probably a little low.", "longitudinal_and_transverse_speeds_km_per_s": [2.34, 1.27], "at_300_k_w_per_m_k": 0.28, "at_high_temperature_w_per_m_k": 0.28}, "thermodynamics": {"method": "Our harmonic sums over the same r²SCAN+rVV10 modes of our DFT code, at constant volume.", "known_error": "They weren't checked against measurements. They leave out anharmonicity, expansion, the glass transition and the configurational entropy.", "heat_capacity_j_per_g_k": {"100 K": 0.205, "150 K": 0.239, "200 K": 0.255, "250 K": 0.263, "300 K": 0.268, "400 K": 0.273, "500 K": 0.275, "600 K": 0.276}, "vibrational_entropy_at_300_k_j_per_k_and_mole_of_atoms": 42.9, "zero_point_energy_mev_per_atom": 24.1}, "vibrations": {"method": "Our sums over the same harmonic r²SCAN+rVV10 modes and Allen–Feldman diffusivities of our DFT code, with the cells pooled. A participation ratio is 1 where all atoms share a mode's energy equally.", "known_error": "They weren't checked against measurements. In four cells of various glasses, VASP's wavenumbers agreed within about 5 cm⁻¹ (root mean square). So small a cell describes the lowest band poorly, and overstates a localised mode's participation ratio.", "columns": ["per cent of the modes", "their mean diffusivity in mm²/s", "per cent of the conductivity at 300 K", "their mean participation ratio at Γ", "per cent of the infrared intensity at Γ, by the Born charges of every cell"], "by_wavenumber_per_cm": {"0 to 20": [2.4, 0.528, 11.1, 0.36, 0.5], "20 to 40": [8.6, 0.296, 22.8, 0.46, 2.3], "40 to 60": [11.6, 0.207, 21.5, 0.46, 4.4], "60 to 80": [11.9, 0.153, 16.2, 0.45, 5.8], "80 to 100": [10.8, 0.115, 10.9, 0.42, 7.1], "100 to 120": [8.2, 0.079, 5.7, 0.33, 7.6], "120 to 140": [5.0, 0.05, 2.2, 0.21, 6.8], "140 to 160": [5.5, 0.031, 1.4, 0.13, 9.2], "160 to 180": [6.1, 0.04, 2.1, 0.15, 11.7], "180 to 200": [8.0, 0.044, 2.9, 0.19, 12.8], "200 to 220": [7.3, 0.029, 1.8, 0.15, 7.3], "220 to 240": [4.0, 0.012, 0.4, 0.07, 5.2], "240 to 260": [3.3, 0.016, 0.4, 0.06, 5.8], "260 to 280": [3.4, 0.013, 0.3, 0.07, 6.2], "280 to 300": [3.0, 0.01, 0.2, 0.05, 5.6], "300 to 320": [0.9, 0.004, 0.0, 0.04, 1.5], "320 to 340": [0.1, 0.001, 0.0, 0.02, 0.1]}}, "dielectric_response": {"method": "Perturbation theory in r²SCAN+rVV10 by our DFT code, on one shifted k-point, with the ions' part from the harmonic modes at Γ. One soft mode can dominate that part in a cell, so these are medians over every cell.", "known_error": "These weren't checked against measurements, and defect levels in a quenched cell's gap can inflate them. In 99 chalcogenide cells the electronic constant was a median 6% above that of a method in VASP, and the static one 9%. In every cell, the program warned that the k-points may be too few for this response.", "electronic_dielectric_constant": 11.2, "static_dielectric_constant": 23.6, "mean_born_charges_e": {"Ge": 2.28, "Sb": 2.13, "Se": -1.93}}, "run_times": ["r²SCAN+rVV10 relaxation, perturbation theory with a field and Allen–Feldman sums in our DFT code, 6 runs (98 to 102 atoms): 939 to 1,178 s each on 16 vCPUs (AMD EPYC)."]}